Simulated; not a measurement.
{"step": "cyclo[CH(SiI2)CHCHCHCH]* → (Cp)* + SiI2*", "abbreviations": {"Cp": "cyclopentadienyl, C5H5"}, "face": "Mo₅Si₃(110)", "about": "Part of a network of reactions for the thermal atomic layer deposition of Mo5Si3 on itself. The slab was cut from the crystal at rev-vdW-DF2's lattice (a = 9.661, c = 4.905 Å), and is 6.8 Å thick, with its lowest 39% of atoms held and Si outermost. In rev-vdW-DF2 it had the lowest surface energy of 18 endings of 3 low-index faces that aren't polar, each in its smallest cell, at chemical potentials midway between those of the film's equilibria with its two neighbouring solids. In rev-vdW-DF2's tests of this slab with Cl, CO and an adatom, a finer k-mesh than the energies' moved an energy of adsorption by up to 0.01 eV (0.7%), a wider cell (where the site was the same) by 0.010 eV (0.5%), and more held layers by 0.11 eV (5.8%), where the percentages are of those energies' mean size.", "method": "Plane-wave PAW DFT in our DFT code. rev-vdW-DF2 made the structures and vibrations, from starts that learned potentials proposed, and r²SCAN+rVV10, optB88-vdW and RPBE are single points on those structures. optB88-vdW is close kin to rev-vdW-DF2, so their agreement shows little, and RPBE has no dispersion, so it binds large fragments too weakly. A star marks what is adsorbed. Each fragment is alone in its cell on a clean face, where a film that grows is crowded and rough. Energies are electronic, with no zero-point energy unless they say so. The slab is Mo30Si24, with its lowest 21 atoms held, in a cell of 1.01 nm² by 25 Å, with a dipole correction. Its k-mesh is 2×2 shifted for structures and 3×3 for energies, which are extrapolated from a Gaussian smearing of 0.2 eV. Each energy had a search for lower electronic states. rev-vdW-DF2's also tested for a magnet, and the other methods have spin only where it found one. Wavenumbers are with the slab held still, so by the reduced mass the stretch of a bond to one of its atoms is too low, by up to about half where that atom is much the lighter. Reactants and products are each at their lowest found, and apart, from runs that aren't among those timed here. Atoms count as bonded within 1.22 times the sum of their covalent radii plus 0.1 Å, and hollows of different stacking aren't told apart.", "search": "The learned potential PET-MAD began 18 scans and 40 guesses with the bonds half made, and refined the lowest, which it also tried at 24 other places. Another learned potential climbed from 32 copies of the lowest tops. DFT tried 3 of the lowest paths, and a lower one may exist. Moves between sites and conformers are taken to be faster than the step. One calculator jumped between all these structures, which is the likely cause of any warning on its trajectory's energy.", "known_errors": ["Against 15 barriers of small molecules on Ru, Rh, Ir and NiAl, derived from measurements (three are those of functionals that match molecular beams, one of them RPBE), the mean absolute error was 0.41 eV (46% of the mean size) in rev-vdW-DF2, 0.50 (55%) in r²SCAN+rVV10, 0.35 (39%) in optB88-vdW and 0.16 (18%) in RPBE. On average rev-vdW-DF2 put the 7 from the gas 0.56 eV (77%) too low, the 5 splittings on the surface 0.29 eV (31%) too low and the 3 recombinations 0.28 eV (22%) too high. In rev-vdW-DF2, 29 differences between them of over 0.2 eV (0.87 on average) were 58% off, and 86% had the right sign. So rev-vdW-DF2 missed our pass mark (0.2 eV and 25%, with differences under 50% off and 85% right in sign). RPBE met it. Trends between faces are barely tested. No measured case had a halogen, a precursor or a large ligand, or was on Mo or a silicide.", "A random 162 steps were searched again on PET-MAD alone, about three times as hard and from another seed. In rev-vdW-DF2 its top was over 0.1 eV lower (about 14% of a typical barrier) in 24, and that much higher in 11. Only 10 of the lower ones were converged saddles that lead to the products, and those were at most 0.5 eV lower.", "As a test of the program alone, VASP made r²SCAN+rVV10 single points on the same structures for 1099 steps of smaller fragments without spin. Its barriers differed from our DFT code's by a mean 0.004 eV (0.6% of their mean size), and by at most 0.03."], "outcome": "The top is a saddle that was converged on DFT's forces, with a negative curvature along its mode. DFT relaxations from its two sides gave the structures before and after it. Those could stop at 0.05 eV/Å, so either may be a shelf and no true minimum.", "top_above_the_reactants_eV": {"rev-vdW-DF2": 0.92, "r²SCAN+rVV10": 1.0, "optB88-vdW": 0.89, "RPBE": 0.89, "range": "0.11 eV, 12% of their mean size (0.11 eV without RPBE)"}, "reaction_energy_eV": {"rev-vdW-DF2": 0.24, "r²SCAN+rVV10": 0.25, "optB88-vdW": 0.23, "RPBE": 0.16, "range": "0.09 eV, 41% of their mean size (0.02 eV without RPBE)", "signs": "agree"}, "rates": {"about": "By transition-state theory, at kT/h over the highest in free energy of the top and the two sides, with no tunnelling, diffusion or count of equivalent paths. Where two fragments meet, a constant is per site, and is to be multiplied by both coverages. The adsorbate's atoms vibrate harmonically on a rigid slab, with imaginary modes and those under 50 cm⁻¹ raised to that, which understates the entropy of what is loosely bound.", "°C": [200, 300, 400], "forward": {"rev-vdW-DF2_zero_point_change_to_the_top_eV": -0.04, "rev-vdW-DF2_prefactor_over_the_top_at_300_°C_per_s": "2.1e+13", "log10_rate_constant_per_s": {"rev-vdW-DF2": [3.9, 5.6, 6.8], "r²SCAN+rVV10": [3.0, 4.9, 6.2], "optB88-vdW": [4.2, 5.8, 7.0], "RPBE": [4.2, 5.8, 7.0], "range": [1.2, 0.9, 0.8], "range_without_RPBE": [1.2, 0.9, 0.8]}}, "backward": {"rev-vdW-DF2_zero_point_change_to_the_top_eV": 0.0, "rev-vdW-DF2_prefactor_over_the_top_at_300_°C_per_s": "7.6e+12", "log10_rate_constant_per_s": {"rev-vdW-DF2": [5.7, 7.0, 7.9], "r²SCAN+rVV10": [5.0, 6.4, 7.4], "optB88-vdW": [5.9, 7.1, 8.0], "RPBE": [5.1, 6.5, 7.4], "range": [0.9, 0.7, 0.6], "range_without_RPBE": [0.9, 0.7, 0.6]}}}, "in_rev-vdW-DF2": {"apart": {"cyclo[CH(SiI2)CHCHCHCH]*": "Si to 1 Mo and 1 Si; I to 1 Mo; C to 1 Si (×2)", "(Cp)*": "C to 1 Si (×2); C to 1 Mo", "SiI2*": "Si to 2 Mo"}, "along_the_path": {"before": {"eV_against_the_top_on_the_structures_mesh": -0.5, "parting_Si2–C4_Å": 1.98, "bonded": "Si to 1 Mo; C to 1 Si (×2)"}, "top": {"eV_against_the_top_on_the_structures_mesh": 0.0, "parting_Si2–C4_Å": 2.62, "bonded": "Si to 2 Mo; C to 1 Si (×2)"}, "after": {"eV_against_the_top_on_the_structures_mesh": -0.47, "parting_Si2–C4_Å": 3.87, "bonded": "Si to 2 Mo; C to 1 Si (×2)"}}, "at_the_top": {"bonds_to_the_slab_Å": {"Si2–Mo(s)": [2.59, 2.67], "C6–Si(s)": [1.93], "C8–Si(s)": [2.02]}, "own_bonds_Å": {"I1–Si2": 2.57, "Si2–I3": 2.55, "C4–C6": 1.5, "C6–C8": 1.54, "C8–C10": 1.46, "C4–C12": 1.42, "C10–C12": 1.38}, "bader_charge_e": -1.25, "bader_charges_e": {"I1": -0.43, "Si2": 0.55, "I3": -0.44, "C4": -0.11, "C6": -0.59, "C8": -0.48, "C10": -0.03, "C12": -0.01}, "work_function_eV": {"clean": 4.92, "with_it": 4.55}, "d_band_centre_of_the_bonded_atoms_when_clean_eV": -0.32, "largest_move_of_a_slab_atom_Å": 0.1, "wavenumbers_cm-1": "211i 16 34 53 57 60 84 107 144 169 225 254 288 316 355 547 633 746 775 785 847 881 918 926 983 991 1040 1051 1086 1152 1221 1290 1372 1446 2899 2991 3103 3107 3137", "structure_Å": "I1 0.00 0.00 2.72; Si2 -2.12 0.39 1.32; I3 -3.23 2.32 2.57; C4 -3.12 -1.62 2.69; H5 -2.09 -1.86 2.98; C6 -3.94 -2.58 1.90; H7 -3.96 -3.56 2.42; C8 -5.34 -1.93 1.93; H9 -6.20 -2.61 1.90; C10 -5.29 -0.97 3.03; H11 -6.16 -0.43 3.41; C12 -3.99 -0.82 3.48; H13 -3.68 -0.15 4.28; Mo(s) -1.20 1.50 -0.92; Mo(s) -3.03 -0.47 -0.95; Si(s) -3.50 -2.86 0.05; Si(s) -5.39 -1.14 0.06"}}, "run_times": ["a search for a fragment's poses with the learned potential PET-MAD (67 atoms): 576 s on 16 vCPUs (AMD EPYC).", "a search for a step's saddles with the learned potential PET-MAD (67 atoms): 577 s on 16 vCPUs (Intel Xeon).", "rev-vdW-DF2 search for a saddle and its ends in our DFT code, with the learned potential PET-MAD choosing the steps, 2 runs (67 atoms): 317 to 597 s each on 16 vCPUs (AMD EPYC, Intel Xeon).", "rev-vdW-DF2 relaxation of a slab in our DFT code (54 atoms): 20 s on 16 vCPUs (AMD EPYC).", "rev-vdW-DF2 single point on a slab in our DFT code, with a search for lower electronic states, 3 runs (54 to 67 atoms): 17 to 243 s each on 16 vCPUs (AMD EPYC, Intel Xeon).", "r²SCAN+rVV10 single point on a slab in our DFT code, with a search for lower electronic states, 2 runs (54 to 67 atoms): 51 to 88 s each on 16 vCPUs (AMD EPYC).", "optB88-vdW single point on a slab in our DFT code, with a search for lower electronic states, 2 runs (54 to 67 atoms): 41 to 55 s each on 16 vCPUs (AMD EPYC, Intel Xeon).", "RPBE single point on a slab in our DFT code, with a search for lower electronic states, 2 runs (54 to 67 atoms): 41 to 58 s each on 16 vCPUs (Intel Xeon).", "searches for saddles and their ends with a learned potential, and not DFT (67 atoms): 18 s on one shared H100.", "rev-vdW-DF2 force constants of an adsorbate by finite differences in our DFT code, 3 runs (67 atoms): 245 to 460 s each on 16 vCPUs (AMD EPYC, Intel Xeon)."]}